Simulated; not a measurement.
{"formula": "TaNi3", "space_group": "P2_1/m", "property": "electric field gradients and quadrupole couplings", "method": {"name": "r²SCAN", "program": "our DFT code", "known_error": "In our tests on 74 crystals, 83 quadrupole couplings of various elements lay typically 10% from the measured ones, and within 25% four times in five, though small ones can be far off."}, "notes": ["The gradients are for atoms at rest. Vzz is the tensor's principal value of largest size. A coupling is the size of eQVzz/h, for the isotope's tabulated quadrupole moment Q (Stone, IAEA, INDC(NDS)-0833, 2021). A site's number counts its element's sites in the structure's order.", "Spin–orbit coupling is left out, which can move the gradients at and beside Ta. In our tests it moved some heavy elements' by next to nothing, and Bi's in Bi₂Se₃ by over half.", "The gradient at Ni1, Ni2, Ni3 and Ni4 is less sure than the known error says. In our repeats of gradients over 0.3 × 10²¹ V/m² that passed our other checks, our DFT code's and VASP's sizes differed by over a quarter at 17 of 48 sites of Ni and 12 of 44 of Ir, against 4% of all others."], "caution": "Some of these results are doubtful; see the notes after them.", "values": {"sites": {"Ta1": {"Vzz_1e21_V_per_m2": 5.66, "asymmetry": 0.76, "isotope": "181Ta", "quadrupole_coupling_size_MHz": 434, "highest_NQR_line_MHz": 87.2}, "Ta2": {"Vzz_1e21_V_per_m2": 6.59, "asymmetry": 0.43, "isotope": "181Ta", "quadrupole_coupling_size_MHz": 505, "highest_NQR_line_MHz": 106}, "Ni1": {"Vzz_1e21_V_per_m2": -5.63, "asymmetry": 0.49, "Vzz_axis": "at 89° to its shortest bond (to Ta)", "isotope": "61Ni", "quadrupole_coupling_size_MHz": 22.1, "highest_NQR_line_MHz": 11.5}, "Ni2": {"Vzz_1e21_V_per_m2": 5.68, "asymmetry": 0.55, "Vzz_axis": "along b (towards a neighbouring Ta)", "isotope": "61Ni", "quadrupole_coupling_size_MHz": 22.3, "highest_NQR_line_MHz": 11.7}, "Ni3": {"Vzz_1e21_V_per_m2": -0.59, "asymmetry": 0.3, "Vzz_axis": "at 88° to its shortest bond (to Ni)", "isotope": "61Ni", "quadrupole_coupling_size_MHz": 2.31, "highest_NQR_line_MHz": 1.17}, "Ni4": {"Vzz_1e21_V_per_m2": -0.73, "asymmetry": 0.59, "Vzz_axis": "at 24° to its shortest bond (to Ni)", "isotope": "61Ni", "quadrupole_coupling_size_MHz": 2.85, "highest_NQR_line_MHz": 1.51}}}, "structure": {"cell": {"a": 4.5, "b": 5.073, "c": 8.562, "beta": 100.86}, "sites": [["Ta", "2e", 0.1122, 0.25, 0.3782], ["Ta", "2e", 0.2896, 0.25, 0.8725], ["Ni", "2e", 0.7013, 0.25, 0.1266], ["Ni", "2e", 0.8661, 0.25, 0.6238], ["Ni", "4f", 0.2053, 0.0013, 0.1233], ["Ni", "4f", 0.3864, 0.5026, 0.6268]], "relaxed_in": "r²SCAN", "starting_structure": "a calculated one from the Materials Project"}, "ground_state": {"method": "r²SCAN", "program": "our DFT code", "energy_above_hull_meV_per_atom": 0, "magnetic_order": "none"}, "notes_on_the_results": {"notes": ["By Löwdin's projections, Ni1's d orbitals hold 8.85 electrons, and dxy + dx²−y² − (dxz + dyz)/2 − dz² is −0.09, with z along the axis of Vzz; Ni2's d orbitals hold 8.83 electrons, and dxy + dx²−y² − (dxz + dyz)/2 − dz² is +0.07, with z along the axis of Vzz; Ni4's d orbitals hold 8.81 electrons, and dxy + dx²−y² − (dxz + dyz)/2 − dz² is −0.01, with z along the axis of Vzz. These counts move charge from anions to cations, so they compare only between sites with like neighbours, and to about 0.03 electron. A positive imbalance makes Vzz more positive, but uneven p orbitals, which aren't counted, often outweigh it.", "At Ta1 and Ta2, a coarser mesh of k-points may change the gradient by up to a quarter, or by 0.04 × 10²¹ V/m² where it is small."]}, "run_times": {"this_property": ["Our DFT code, r²SCAN single point with electric field gradients, 2 runs (16 atoms): 36 s (440 k-points) and 46 s (980 k-points) on 16 vCPUs (AMD EPYC).", "Our DFT code, r²SCAN single point (16 atoms, 440 k-points): 36 s on 16 vCPUs (AMD EPYC).", "Together these used 31 vCPU-minutes."]}}